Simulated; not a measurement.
{"formula": "LiCdF3", "space_group": "P6_322", "property": "electric field gradients and quadrupole couplings", "method": {"name": "r²SCAN", "program": "dft", "known_error": "In our tests on 74 crystals, 83 quadrupole couplings of various elements lay typically 10% from the measured ones, and within 25% four times in five, though small ones can be far off."}, "notes": ["The gradients are for atoms at rest. Vzz is the tensor's principal value of largest size. A coupling is the size of eQVzz/h, for the isotope's tabulated quadrupole moment Q (Stone, IAEA, INDC(NDS)-0833, 2021).", "The remaining notes are on the crystal's structure and ground state.", "The gap of a halide in r²SCAN is typically 25 to 35% too narrow, by our tests."], "caution": "Some of these results are doubtful; see the notes after them.", "structure": {"cell": {"a": 5.318, "c": 4.885}, "sites": [["Li", "2b", 0, 0, 0.25], ["Cd", "2c", "1/3", "2/3", 0.25], ["F", "6g", 0.2963, 0, 0]], "relaxed_in": "r²SCAN", "starting_structure": "a calculated one, made by putting other elements into a structure from the Materials Project or the Crystallography Open Database and relaxing it with the learned potential PET-OMat"}, "values": {"sites": {"Li": {"Vzz_1e21_V_per_m2": 0.035, "asymmetry": 0.0, "Vzz_axis": "along c", "isotope": "7Li", "quadrupole_coupling_size_MHz": 0.033, "highest_NQR_line_MHz": 0.017}, "Cd": {"Vzz_1e21_V_per_m2": 1.6, "asymmetry": 0.0}, "F": {"Vzz_1e21_V_per_m2": 5.32, "asymmetry": 1.0}}}, "ground_state": {"method": "r²SCAN", "program": "dft", "energy_above_hull_meV_per_atom": 42, "magnetic_order": "none"}, "notes_on_the_results": {"notes": ["Where the asymmetry is near 1, Vzz's sign and axis say little."]}, "run_times": {"this_property": ["r²SCAN single point with electric field gradients (10 atoms, 392 k-points): 13 s on 4 vCPUs (Intel Xeon)."]}}